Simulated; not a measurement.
{"formula": "MgTaF6", "space_group": "P-1", "property": "electric field gradients and quadrupole couplings", "method": {"name": "r²SCAN", "program": "dft", "known_error": "In our tests on 74 crystals, none a known magnet or with a U, 83 quadrupole couplings lay typically 10% from the measured ones, but small ones can be far off, and in four salts with nearly degenerate d orbitals Fe's Mössbauer splittings were mostly 1.6 to 3 times too large."}, "notes": ["The gradients are for atoms at rest. Vzz is the tensor's principal value of largest size. A coupling is the size of eQVzz/h, for the isotope's tabulated quadrupole moment Q (Stone, IAEA, INDC(NDS)-0833, 2021). A site's number counts its element's sites in the structure's order.", "Spin–orbit coupling is left out, which can move the gradients at and beside Ta. In our tests it moved some heavy elements' by next to nothing, and Bi's in Bi₂Se₃ by over half.", "The gradients are those of the magnetic state, whose order, uneven filling of the orbitals or slight distortion can give a site a gradient or an asymmetry that the structure's symmetry forbids. Where it makes a site's atoms differ, the largest is given. An NQR line leaves out the hyperfine field of that order, which would split it.", "The remaining notes are on the crystal's structure and ground state.", "The magnetic orders were compared without spin–orbit coupling, which is strong on Ta, and can change which is lowest.", "r²SCAN can choose the wrong magnetic order, or give one to a crystal that really has none."], "caution": "Some of these results are doubtful; see the notes after them.", "values": {"sites": {"Mg": {"Vzz_1e21_V_per_m2": -0.128, "asymmetry": 0.97, "isotope": "25Mg", "quadrupole_coupling_size_MHz": 0.617, "highest_NQR_line_MHz": 0.164}, "Ta": {"Vzz_1e21_V_per_m2": -13.9, "asymmetry": 0.22, "isotope": "181Ta", "quadrupole_coupling_size_MHz": 1066, "highest_NQR_line_MHz": 227}, "F1": {"Vzz_1e21_V_per_m2": 7.77, "asymmetry": 0.37}, "F2": {"Vzz_1e21_V_per_m2": 7.47, "asymmetry": 0.19}, "F3": {"Vzz_1e21_V_per_m2": 7.86, "asymmetry": 0.25}}}, "structure": {"cell": {"a": 5.106, "b": 5.22, "c": 5.328, "alpha": 65.07, "beta": 66.1, "gamma": 64.24}, "sites": [["Mg", "1a", 0, 0, 0], ["Ta", "1h", 0.5, 0.5, 0.5], ["F", "2i", 0.1674, 0.3322, 0.7555], ["F", "2i", 0.257, 0.8575, 0.2579], ["F", "2i", 0.3267, 0.7474, 0.7621]], "relaxed_in": "r²SCAN", "starting_structure": "a calculated one from the Alexandria database"}, "ground_state": {"method": "r²SCAN", "program": "dft", "energy_above_hull_meV_per_atom": 72, "magnetic_order": "ferromagnetic", "kind_of_order_is_decided_in_this_method": false}, "notes_on_the_results": {"notes": ["Where the asymmetry is near 1, Vzz's sign and axis say little.", "The remaining notes are on the crystal's structure and ground state.", "The magnetic order is undecided, since the lowest states are too close to rank with confidence.", "The gap depends on the order: in r²SCAN and on the same k-points, another state, with opposed spins and no net moment, has a gap that is 0.09 eV wider.", "Without a U, the gap in r²SCAN of a compound with moments on an open d shell can be several times too narrow."]}, "run_times": {"this_property": ["r²SCAN single point with electric field gradients (8 atoms, 384 k-points, spin-polarised): 22 s on 16 vCPUs (AMD EPYC)."]}}